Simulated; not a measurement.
{"formula": "Sr3Cu2O7", "space_group": "I4/mmm", "property": "magnetic ground state among collinear orders", "method": {"name": "r²SCAN", "program": "dft", "known_error": "On oxides and halides that come out as metals without a U in our tests, it told rightly whether a magnet has a net moment or is an antiferromagnet in 25 of 44, and gave moments to 32 of 38 that have no magnetic order. Its competing phases and elements may have used one too. Put on one zero, their energies agreed within 0.13 meV per atom in nine of ten, but about one magnetic run in fifty ended in another state."}, "notes": ["The moments are spins alone, and a site's is that within a sphere whose radius is about 0.4 of its atom's shortest bond.", "A label such as O1 counts that element's sites, in the structure's order.", "Without a U, r²SCAN can turn an insulating oxide or halide with moments into a metal.", "r²SCAN can give a metal moments that are too large, or that the real one lacks, and can choose the wrong order."], "caution": "Some of these results are doubtful; see the notes after them.", "structure": {"cell": {"a": 3.853, "c": 19.786}, "sites": [["Sr", "2a", 0, 0, 0], ["Sr", "4e", 0, 0, 0.1809], ["Cu", "4e", 0, 0, 0.4027], ["O", "2b", 0, 0, 0.5], ["O", "4e", 0, 0, 0.3071], ["O", "8g", 0, 0.5, 0.0949]], "relaxed_in": "r²SCAN", "starting_structure": "a calculated one from the Alexandria database"}, "values": {"magnetic_order": "ferromagnetic", "kind_of_order_is_decided_in_this_method": false, "net_moment_μB_per_formula_unit": 0.26, "magnetisation_T": 0.021, "site_moments_μB": {"O1": 0.08, "O3": 0.03}, "spin_polarisation_at_fermi_level_percent": -37, "list_of_orders": [{"order": "parallel spins", "energy_meV_per_magnetic_atom": 0}, {"order": "no moments", "energy_meV_per_magnetic_atom": 10.1}]}, "ground_state": {"method": "r²SCAN", "program": "dft", "energy_above_hull_meV_per_atom": 75}, "notes_on_the_results": {"notes": ["By their coarse meshes of k-points, the list's energies can be several meV off.", "The polarisation is averaged over about 0.1 eV, and is negative since it favours the minority spin.", "The magnetic order is undecided, since the lowest states are too close to rank with confidence. The values are for one of them.", "No state is clearly lower than this one, of those found from seven collinear starts. The list's distances and energies, per magnetic atom, are from rougher runs with fewer k-points, on the structure relaxed from parallel spins. With the full k-points, and relaxed only where that promised a gain, the best other state lies 1.4 meV per magnetic atom higher. One rougher run, whose opposed spins are slight within the atomic spheres, ended 0.9 meV per magnetic atom above parallel spins, and isn't counted among the other states. The atoms that count as magnetic here are 1/7 of the O."]}}